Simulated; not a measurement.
{"formula": "Na3CrSiO4(CO3)", "space_group": "P2_1/m", "property": "orbital make-up of the electronic states", "method": {"name": "r²SCAN+U (U = 1 eV on Cr), with Löwdin's projections of the states", "program": "our DFT code", "known_error": "In our tests on eleven compounds of Cr to Ni, VASP's U, which acts on other orbitals than our DFT code's, gave the d states 1 to 9 points more of the valence edge, in one made the lowest empty state another band's, and moved the d states' centre up by up to 0.4 eV and the anion's p down by up to 0.6 in the five where those were compared, while another choice of orbitals often changes a share by 10 to 60% of itself."}, "notes": ["Our DFT code projects the states on free atoms' orbitals, made orthogonal by Löwdin's method, and our own script averages over energy, so counts and shares are approximate.", "A shell's centre is the mean energy of the middle 80% of its filled states, over all its element's atoms, and its marks are the means around their 10% and 90% points. Its count includes its share of the bonds, so a formally empty shell has one too.", "What a shell has below the lowest energy that is counted, as in the 2s bands of N, O and F, is left out, so its count can be short.", "Energies are from the valence-band top, and states are counted down to −12 eV. A shell may have gaps between its marks, so its centre is a mean and needn't be a level. Weight in a distant band can pull a mark far out, and the centre too.", "The U lowers the filled states of the shell that it acts on and raises the empty ones, so these figures depend on its size.", "The shares of the highest filled and the lowest empty state are means over any states that are degenerate with them. Those within 0.3 eV can differ, since a flatter band nearby can outweigh that state.", "The rest of the states lies in shells that aren't named, such as most elements' outer s, or in no orbital, as between the atoms. Most metals' empty p shells aren't projected on, so their neighbours' counts and shares take in part of that weight.", "The remaining notes are on the crystal's structure and ground state.", "In our tests on oxides, the gap in r²SCAN with a U missed measured ones by 0.5 eV on average, and was about as often too wide as too narrow.", "r²SCAN+U can choose the wrong magnetic order, or give one to a crystal that really has none."], "values": {"filled_shells": {"Cr 3d": {"electrons_per_atom": 4.1, "centre_eV": -2.06, "lower_mark_eV": -5.3, "upper_mark_eV": -0.1}, "Si 3p": {"electrons_per_atom": 0.9, "centre_eV": -4.48, "lower_mark_eV": -5.4, "upper_mark_eV": -2.3}, "C 2p": {"electrons_per_atom": 1.4, "centre_eV": -7.3, "lower_mark_eV": -7.6, "upper_mark_eV": -6.4}, "O 2p": {"electrons_per_atom": 5.0, "centre_eV": -3.53, "lower_mark_eV": -7.4, "upper_mark_eV": -1.4}}, "shares_within_0.3_eV_of_the_valence_band_top_percent": {"Cr 3d": 52, "O 2p": 43, "Si 3p": 1, "the rest": 4}, "shares_within_0.3_eV_of_the_conduction_band_bottom_percent": {"Cr 3d": 69, "O 2p": 20, "Si 3p": 1, "the rest": 9}, "shares_of_the_highest_filled_state_percent": {"Cr 3d": 49, "O 2p": 47, "the rest": 3}, "shares_of_the_lowest_empty_state_percent": {"Cr 3d": 68, "O 2p": 19, "Si 3p": 2, "the rest": 10}}, "structure": {"cell": {"a": 5.162, "b": 6.544, "c": 8.801, "beta": 91.79}, "sites": [["Na", "2e", 0.2227, 0.25, 0.0886], ["Na", "4f", 0.2614, 0.5156, 0.7213], ["Cr", "2e", 0.7853, 0.25, 0.6602], ["Si", "2e", 0.2827, 0.25, 0.4214], ["C", "2e", 0.7132, 0.25, 0.9391], ["O", "2e", 0.1244, 0.25, 0.5771], ["O", "2e", 0.5181, 0.25, 0.8428], ["O", "2e", 0.5937, 0.25, 0.466], ["O", "2e", 0.6843, 0.25, 0.0817], ["O", "2e", 0.9408, 0.25, 0.8813], ["O", "4f", 0.2161, 0.0525, 0.3133]], "relaxed_in": "r²SCAN+U (U = 1 eV on Cr)", "starting_structure": "a calculated one from the Materials Project"}, "ground_state": {"method": "r²SCAN+U", "program": "our DFT code", "energy_above_hull_meV_per_atom": 16, "magnetic_order": "antiferromagnetic"}, "run_times": {"this_property": ["Our DFT code, r²SCAN+U single point with density of states (52 atoms, 3×3×3 k-mesh, 7×7×7 k-mesh for the density of states, spin-polarised): 6.7 min on 16 vCPUs (Intel Xeon)."]}}